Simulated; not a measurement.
{"formula": "BiCrF6", "space_group": "R-3", "property": "dielectric response", "method": {"name": "r²SCAN+U (U = 1 eV on Cr) finite displacements for the vibrations and the Born charges, by forces and Berry phases, and HSE06 perturbation theory for the electronic permittivity, at 0 K, in its magnetic order", "program": "dft", "known_error": "In our tests of this method on magnetic insulators in which HSE06 gave a value, most of them with a U, the electronic permittivity was typically 5% from the measured one (12 crystals, whose mean errors reached 10%), and the static one typically 7% (15, many measured at room temperature, whose mean errors reached 21%)."}, "notes": ["Perturbation theory here doesn't take r²SCAN with spin, so the electronic permittivity is HSE06's, on the same structure.", "The indices and the reflectance, at normal incidence, hold well below the gap and above the vibrations, and the polarisability is by Clausius and Mossotti's relation. A single permittivity is a mean over directions, and the single index and the reflectance follow from the mean electronic permittivity. The principal indices are listed lowest first, and the birefringence is their spread.", "Tensors have x along a and y in the plane of a and b, and a Born tensor is that of the atom at its site's listed position, with a row for each direction of the field.", "The listed frequencies are harmonic, at Γ and transverse, with each degenerate set given once. Stability away from Γ wasn't calculated.", "The values leave out spin–orbit coupling.", "The remaining notes are on the crystal's structure and ground state.", "In our tests on five chlorides and bromides, the gap in r²SCAN with a U was up to 1.5 eV too narrow. We have tested no fluoride, whose gap may be several eV too narrow.", "With spin–orbit coupling a gap in r²SCAN+U is usually too narrow, so it needn't be nearer the real one than the gap without.", "r²SCAN+U can choose the wrong magnetic order, or give one to a crystal that really has none."], "caution": "The crystal's structure or ground state is in some doubt; see the notes after the results.", "values": {"static_permittivity": 9.25, "electronic_permittivity": 2.66, "ionic_permittivity": 6.58, "refractive_index": 1.63, "principal_refractive_indices": [1.621, 1.621, 1.655], "birefringence": 0.035, "reflectance_below_the_gap": 0.058, "electronic_polarisability_Å3_per_formula_unit": 9.98, "static_permittivity_tensor": [[8.86, 0, 0], [0, 8.86, 0], [0, 0, 10.0]], "electronic_permittivity_tensor": [[2.63, 0, 0], [0, 2.63, 0], [0, 0, 2.74]], "born_charges_e": [{"site": "Bi", "mean": 4.43, "tensor": [[4.34, -0.41, 0], [0.41, 4.34, 0], [0, 0, 4.6]]}, {"site": "Cr", "mean": 3.56, "tensor": [[3.38, 0.76, 0], [-0.76, 3.38, 0], [0, 0, 3.91]]}, {"site": "F", "mean": -1.33, "tensor": [[-0.65, -0.09, -0.02], [0.03, -1.92, -1.12], [0.02, -1.11, -1.42]]}], "infrared_active_frequencies_cm-1": [118, 124, 180, 229, 274, 290, 459, 468], "permittivity_that_each_adds": [0.75, 1.69, 0.61, 0.87, 0.23, 0.85, 1.0, 0.57], "other_optical_frequencies_cm-1": [122, 213, 257, 281, 464, 576], "highest_polar_longitudinal_frequency_cm-1": 631}, "structure": {"cell": {"a": 5.264, "c": 14.64}, "sites": [["Bi", "3a", 0, 0, 0], ["Cr", "3b", 0, 0, 0.5], ["F", "18f", 0.0037, 0.2966, 0.5764]], "relaxed_in": "r²SCAN+U (U = 1 eV on Cr)", "starting_structure": "a calculated one from the Alexandria database"}, "ground_state": {"method": "r²SCAN+U", "program": "dft", "energy_above_hull_meV_per_atom": 43, "magnetic_order": "ferromagnetic", "kind_of_order_is_decided_in_this_method": false}, "notes_on_the_results": {"notes": ["Of the 6.58 that the ions add to the mean permittivity, 1.69 comes from the vibration at 124 cm⁻¹ (kinetic energy 60% F and 31% Bi), 1.00 from that at 459 cm⁻¹ (55% Cr and 45% F) and 0.87 from that at 229 cm⁻¹ (91% F). The lowest vibration that adds 0.1 or more is at 118 cm⁻¹ (64% F and 30% Bi), and adds 0.75. The polar vibrations' mean frequency, weighted by what each adds and taken over inverse squares, is 173 cm⁻¹.", "The lowest optical vibration's kinetic energy is 64% F and 30% Bi, and the highest one's 100% F.", "The structure's symmetry forbids piezoelectricity.", "For comparison, the crystal was relaxed again and calculated wholly in PBEsol, with a U of 2.8 eV on Cr. Its volume there is 4.1% larger. Its gap on the k-mesh is then 2.97 eV. That gives a mean electronic permittivity of 2.96 and a static one of 9.18, with the lowest vibration at 105 cm⁻¹. That relaxation, and any run in PBEsol with phonons or Berry phases, count in this record's times, but not in its values.", "The remaining notes are on the crystal's structure and ground state.", "The magnetic order is undecided, since the lowest states are too close to rank with confidence.", "The gap depends on the order: in r²SCAN+U and on the same k-points, another state, with opposed spins and no net moment, has a gap that is 0.11 eV wider."]}, "run_times": {"this_property": ["r²SCAN+U finite-difference Γ-point phonons with their ground state (8 atoms, 98 k-points, spin-polarised): 26 s on 16 vCPUs (AMD EPYC).", "r²SCAN+U single point with Berry-phase polarisation, 9 runs (8 atoms, 5×5×5 k-mesh, spin-polarised): 11 to 52 s each on 4 vCPUs, summing to 4.5 min.", "HSE06 single point (8 atoms, 25 k-points, spin-polarised): 6 s on 16 vCPUs (AMD EPYC).", "HSE06 DFPT permittivity and Born charges with their ground state (8 atoms, 25 k-points, further k-points of its own for the field's response, spin-polarised): 80 s on 16 vCPUs (Intel Xeon).", "PBEsol+U single point, 2 runs (8 atoms, spin-polarised): 5 s (98 k-points) and 14 s (7×7×7 k-mesh) on 4 vCPUs (AMD EPYC).", "PBEsol+U relaxation (8 atoms, 98 k-points, spin-polarised, 6 steps): 15 s on 4 vCPUs (AMD EPYC).", "PBEsol+U single point with band energies, 3 runs (8 atoms, 7×7×7 k-mesh, spin-polarised): from 10 s (bands at 75 k-points) to 19 s (bands at 91 k-points) on 4 vCPUs (AMD EPYC), summing to 41 s.", "PBEsol+U DFPT Γ-point phonons, permittivity and Born charges with their ground state (8 atoms, 98 k-points, further k-points of its own for the field's response, spin-polarised): 71 s on 16 vCPUs (Intel Xeon).", "Together these used 72 vCPU-minutes."]}}